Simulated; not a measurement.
{"formula": "Ba5P9", "space_group": "Fdd2", "property": "shifts of the vibrations at Γ with pressure", "method": {"name": "harmonic modes at Γ, from force constants by displacements in r²SCAN+rVV10, in cells with 2% less and more volume, with the shape and atoms relaxed", "program": "The DFT code, with our own scripts for the modes and their slopes", "known_error": "In our only test on a metal, Sb, the slope was nearly twice the measured one, while in 14 insulators without moments, half of 62 measured slopes, all under 10 cm⁻¹ per GPa, were met within 0.4."}, "notes": ["A Grüneisen parameter is −d ln ν/d ln V, and a slope is that times the frequency over the bulk modulus, both at zero pressure and 0 K.", "Under 50 cm⁻¹ neither a Grüneisen parameter nor a slope counts as a value, since a small error in the forces can change them much.", "In our tests, two codes' Grüneisen parameters differed by up to 0.15 for lines above 170 cm⁻¹, and mostly by up to 0.4 for those from 90 to 150, and none under 90 was compared. For a line near 90 cm⁻¹ that pressure softens fast, they were −5.9 and −4.4.", "In our tests on 20 non-magnetic metals in r²SCAN, 1.5 times the k-points along each axis changed the highest line's Grüneisen parameter by 3% or less in 18, and by 10 and 14% in the other two.", "The k-points can move a metal's low modes far: in our tests a denser mesh raised one by half in one metal, and made a large imaginary one real in another."], "caution": "Some of these results are doubtful; see the notes after them.", "structure": {"cell": {"a": 15.687, "b": 18.969, "c": 10.256}, "sites": [["Ba", "8a", 0, 0, 0], ["Ba", "16b", 0.0125, 0.1828, 0.7677], ["Ba", "16b", 0.0155, 0.1088, 0.3641], ["P", "8a", 0, 0, 0.6165], ["P", "16b", 0.04, 0.3238, 0.5917], ["P", "16b", 0.0979, 0.1754, 0.0594], ["P", "16b", 0.1058, 0.2394, 0.491], ["P", "16b", 0.1145, 0.0284, 0.73]], "relaxed_in": "r²SCAN+rVV10", "starting_structure": "a measured one from the Crystallography Open Database"}, "values": {"highest_mode_slope_cm-1_per_GPa": 8.3, "highest_mode_gruneisen_parameter": 0.75, "least_gruneisen_parameter_of_modes_from_50_cm-1": 0.29, "modes": [{"frequency_cm-1": 28, "symmetry": "B2", "allowed_in": "Raman and infrared", "gruneisen_parameter": null, "slope_cm-1_per_GPa": null, "kinetic_energy_and_motion": "Ba 74%, P 26%"}, {"frequency_cm-1": 29, "symmetry": "B1", "allowed_in": "Raman and infrared", "gruneisen_parameter": null, "slope_cm-1_per_GPa": null, "kinetic_energy_and_motion": "Ba 62%, P 38%"}, {"frequency_cm-1": 48, "symmetry": "B1", "allowed_in": "Raman and infrared", "gruneisen_parameter": null, "slope_cm-1_per_GPa": null, "kinetic_energy_and_motion": "Ba 74%, P 26%"}, {"frequency_cm-1": 53, "symmetry": "A2", "allowed_in": "Raman", "gruneisen_parameter": 1.2, "slope_cm-1_per_GPa": 1.4, "kinetic_energy_and_motion": "Ba 89%"}, {"frequency_cm-1": 56, "symmetry": "B2", "allowed_in": "Raman and infrared", "gruneisen_parameter": 1.5, "slope_cm-1_per_GPa": 2.0, "kinetic_energy_and_motion": "Ba 76%, P 24%"}, {"frequency_cm-1": 58, "symmetry": "A1", "allowed_in": "Raman and infrared", "gruneisen_parameter": 1.9, "slope_cm-1_per_GPa": 2.5, "kinetic_energy_and_motion": "Ba 92%"}, {"frequency_cm-1": 60, "symmetry": "A2", "allowed_in": "Raman", "gruneisen_parameter": 2.3, "slope_cm-1_per_GPa": 3.2, "kinetic_energy_and_motion": "Ba 74%, P 26%"}, {"frequency_cm-1": 65, "symmetry": "B1", "allowed_in": "Raman and infrared", "gruneisen_parameter": 2.0, "slope_cm-1_per_GPa": 3.0, "kinetic_energy_and_motion": "Ba 77%, P 23%"}, {"frequency_cm-1": 67, "symmetry": "B2", "allowed_in": "Raman and infrared", "gruneisen_parameter": 2.2, "slope_cm-1_per_GPa": 3.5, "kinetic_energy_and_motion": "Ba 58%, P 42%"}, {"frequency_cm-1": 68, "symmetry": "A2", "allowed_in": "Raman", "gruneisen_parameter": 1.2, "slope_cm-1_per_GPa": 1.8, "kinetic_energy_and_motion": "Ba 89%"}, {"frequency_cm-1": 70, "symmetry": "A1", "allowed_in": "Raman and infrared", "gruneisen_parameter": 1.4, "slope_cm-1_per_GPa": 2.3, "kinetic_energy_and_motion": "Ba 87%"}, {"frequency_cm-1": 73, "symmetry": "B1", "allowed_in": "Raman and infrared", "gruneisen_parameter": 2.3, "slope_cm-1_per_GPa": 4.0, "kinetic_energy_and_motion": "Ba 94%"}, {"frequency_cm-1": 73, "symmetry": "B2", "allowed_in": "Raman and infrared", "gruneisen_parameter": 2.2, "slope_cm-1_per_GPa": 3.8, "kinetic_energy_and_motion": "Ba 88%"}, {"frequency_cm-1": 74, "symmetry": "A2", "allowed_in": "Raman", "gruneisen_parameter": 1.9, "slope_cm-1_per_GPa": 3.2, "kinetic_energy_and_motion": "Ba 72%, P 28%"}, {"frequency_cm-1": 77, "symmetry": "B2", "allowed_in": "Raman and infrared", "gruneisen_parameter": 2.0, "slope_cm-1_per_GPa": 3.7, "kinetic_energy_and_motion": "Ba 87%"}, {"frequency_cm-1": 78, "symmetry": "A1", "allowed_in": "Raman and infrared", "gruneisen_parameter": 1.7, "slope_cm-1_per_GPa": 3.1, "kinetic_energy_and_motion": "Ba 87%"}, {"frequency_cm-1": 79, "symmetry": "A2", "allowed_in": "Raman", "gruneisen_parameter": 1.1, "slope_cm-1_per_GPa": 2.1, "kinetic_energy_and_motion": "Ba 90%"}, {"frequency_cm-1": 81, "symmetry": "B1", "allowed_in": "Raman and infrared", "gruneisen_parameter": 1.4, "slope_cm-1_per_GPa": 2.6, "kinetic_energy_and_motion": "Ba 94%"}, {"frequency_cm-1": 83, "symmetry": "A1", "allowed_in": "Raman and infrared", "gruneisen_parameter": 0.8, "slope_cm-1_per_GPa": 1.6, "kinetic_energy_and_motion": "Ba 76%, P 24%"}, {"frequency_cm-1": 85, "symmetry": "B2", "allowed_in": "Raman and infrared", "gruneisen_parameter": 1.0, "slope_cm-1_per_GPa": 1.9, "kinetic_energy_and_motion": "Ba 93%"}, {"frequency_cm-1": 87, "symmetry": "A1", "allowed_in": "Raman and infrared", "gruneisen_parameter": 1.2, "slope_cm-1_per_GPa": 2.4, "kinetic_energy_and_motion": "Ba 89%"}, {"frequency_cm-1": 87, "symmetry": "B1", "allowed_in": "Raman and infrared", "gruneisen_parameter": 1.6, "slope_cm-1_per_GPa": 3.2, "kinetic_energy_and_motion": "Ba 86%"}, {"frequency_cm-1": 93, "symmetry": "A1", "allowed_in": "Raman and infrared", "gruneisen_parameter": 1.0, "slope_cm-1_per_GPa": 2.2, "kinetic_energy_and_motion": "Ba 91%"}, {"frequency_cm-1": 93, "symmetry": "B2", "allowed_in": "Raman and infrared", "gruneisen_parameter": 1.1, "slope_cm-1_per_GPa": 2.5, "kinetic_energy_and_motion": "Ba 71%, P 29%"}, {"frequency_cm-1": 95, "symmetry": "A2", "allowed_in": "Raman", "gruneisen_parameter": 1.3, "slope_cm-1_per_GPa": 2.9, "kinetic_energy_and_motion": "Ba 57%, P 43%"}, {"frequency_cm-1": 98, "symmetry": "B1", "allowed_in": "Raman and infrared", "gruneisen_parameter": 1.8, "slope_cm-1_per_GPa": 4.0, "kinetic_energy_and_motion": "Ba 86%"}, {"frequency_cm-1": 98, "symmetry": "A2", "allowed_in": "Raman", "gruneisen_parameter": 1.5, "slope_cm-1_per_GPa": 3.4, "kinetic_energy_and_motion": "Ba 81%, P 19%"}, {"frequency_cm-1": 100, "symmetry": "B2", "allowed_in": "Raman and infrared", "gruneisen_parameter": 1.9, "slope_cm-1_per_GPa": 4.5, "kinetic_energy_and_motion": "P 64%, Ba 36%"}, {"frequency_cm-1": 102, "symmetry": "B1", "allowed_in": "Raman and infrared", "gruneisen_parameter": 1.5, "slope_cm-1_per_GPa": 3.6, "kinetic_energy_and_motion": "P 53%, Ba 47%"}, {"frequency_cm-1": 106, "symmetry": "B1", "allowed_in": "Raman and infrared", "gruneisen_parameter": 1.8, "slope_cm-1_per_GPa": 4.3, "kinetic_energy_and_motion": "P 64%, Ba 36%"}, {"frequency_cm-1": 110, "symmetry": "B2", "allowed_in": "Raman and infrared", "gruneisen_parameter": 1.8, "slope_cm-1_per_GPa": 4.7, "kinetic_energy_and_motion": "Ba 64%, P 36%"}, {"frequency_cm-1": 115, "symmetry": "A1", "allowed_in": "Raman and infrared", "gruneisen_parameter": 2.1, "slope_cm-1_per_GPa": 5.7, "kinetic_energy_and_motion": "P 61%, Ba 39%"}, {"frequency_cm-1": 116, "symmetry": "A2", "allowed_in": "Raman", "gruneisen_parameter": 1.3, "slope_cm-1_per_GPa": 3.5, "kinetic_energy_and_motion": "Ba 72%, P 28%"}, {"frequency_cm-1": 118, "symmetry": "A2", "allowed_in": "Raman", "gruneisen_parameter": 1.4, "slope_cm-1_per_GPa": 3.8, "kinetic_energy_and_motion": "P 79%, Ba 21%; bends P₉ groups"}, {"frequency_cm-1": 119, "symmetry": "B2", "allowed_in": "Raman and infrared", "gruneisen_parameter": 1.3, "slope_cm-1_per_GPa": 3.5, "kinetic_energy_and_motion": "P 77%, Ba 23%; bends P₉ groups"}, {"frequency_cm-1": 119, "symmetry": "B1", "allowed_in": "Raman and infrared", "gruneisen_parameter": 1.4, "slope_cm-1_per_GPa": 4.0, "kinetic_energy_and_motion": "P 70%, Ba 30%"}, {"frequency_cm-1": 131, "symmetry": "A1", "allowed_in": "Raman and infrared", "gruneisen_parameter": 1.6, "slope_cm-1_per_GPa": 4.9, "kinetic_energy_and_motion": "P 87%; bends P₉ groups"}, {"frequency_cm-1": 135, "symmetry": "B2", "allowed_in": "Raman and infrared", "gruneisen_parameter": 1.7, "slope_cm-1_per_GPa": 5.3, "kinetic_energy_and_motion": "P 76%, Ba 24%"}, {"frequency_cm-1": 136, "symmetry": "B1", "allowed_in": "Raman and infrared", "gruneisen_parameter": 1.5, "slope_cm-1_per_GPa": 4.7, "kinetic_energy_and_motion": "P 85%"}, {"frequency_cm-1": 141, "symmetry": "A2", "allowed_in": "Raman", "gruneisen_parameter": 1.8, "slope_cm-1_per_GPa": 5.9, "kinetic_energy_and_motion": "P 84%, Ba 16%"}, {"frequency_cm-1": 151, "symmetry": "A1", "allowed_in": "Raman and infrared", "gruneisen_parameter": 0.9, "slope_cm-1_per_GPa": 3.3, "kinetic_energy_and_motion": "P 93%; bends P₉ groups"}, {"frequency_cm-1": 153, "symmetry": "B2", "allowed_in": "Raman and infrared", "gruneisen_parameter": 1.7, "slope_cm-1_per_GPa": 6.1, "kinetic_energy_and_motion": "P 95%; bends P₉ groups"}, {"frequency_cm-1": 156, "symmetry": "A1", "allowed_in": "Raman and infrared", "gruneisen_parameter": 1.4, "slope_cm-1_per_GPa": 5.2, "kinetic_energy_and_motion": "P 87%; bends P₉ groups"}, {"frequency_cm-1": 158, "symmetry": "B1", "allowed_in": "Raman and infrared", "gruneisen_parameter": 1.6, "slope_cm-1_per_GPa": 5.8, "kinetic_energy_and_motion": "P 94%; bends P₉ groups"}, {"frequency_cm-1": 160, "symmetry": "A2", "allowed_in": "Raman", "gruneisen_parameter": 1.6, "slope_cm-1_per_GPa": 5.9, "kinetic_energy_and_motion": "P 86%"}, {"frequency_cm-1": 160, "symmetry": "A1", "allowed_in": "Raman and infrared", "gruneisen_parameter": 1.5, "slope_cm-1_per_GPa": 5.6, "kinetic_energy_and_motion": "P 87%; bends P₉ groups"}, {"frequency_cm-1": 162, "symmetry": "B1", "allowed_in": "Raman and infrared", "gruneisen_parameter": 1.3, "slope_cm-1_per_GPa": 5.0, "kinetic_energy_and_motion": "P 88%"}, {"frequency_cm-1": 163, "symmetry": "A2", "allowed_in": "Raman", "gruneisen_parameter": 1.6, "slope_cm-1_per_GPa": 6.0, "kinetic_energy_and_motion": "P 89%; bends P₉ groups"}, {"frequency_cm-1": 166, "symmetry": "B2", "allowed_in": "Raman and infrared", "gruneisen_parameter": 1.5, "slope_cm-1_per_GPa": 5.7, "kinetic_energy_and_motion": "P 90%; turns P₉ groups"}, {"frequency_cm-1": 171, "symmetry": "B2", "allowed_in": "Raman and infrared", "gruneisen_parameter": 1.18, "slope_cm-1_per_GPa": 4.7, "kinetic_energy_and_motion": "P 95%; bends P₉ groups"}, {"frequency_cm-1": 173, "symmetry": "B1", "allowed_in": "Raman and infrared", "gruneisen_parameter": 1.35, "slope_cm-1_per_GPa": 5.5, "kinetic_energy_and_motion": "P 97%"}, {"frequency_cm-1": 175, "symmetry": "A1", "allowed_in": "Raman and infrared", "gruneisen_parameter": 1.18, "slope_cm-1_per_GPa": 4.8, "kinetic_energy_and_motion": "P 95%; bends P₉ groups"}, {"frequency_cm-1": 183, "symmetry": "B1", "allowed_in": "Raman and infrared", "gruneisen_parameter": 0.29, "slope_cm-1_per_GPa": 1.2, "kinetic_energy_and_motion": "P 98%; bends P₉ groups"}, {"frequency_cm-1": 184, "symmetry": "B2", "allowed_in": "Raman and infrared", "gruneisen_parameter": 0.73, "slope_cm-1_per_GPa": 3.1, "kinetic_energy_and_motion": "P 98%; bends P₉ groups"}, {"frequency_cm-1": 185, "symmetry": "A2", "allowed_in": "Raman", "gruneisen_parameter": 1.19, "slope_cm-1_per_GPa": 5.1, "kinetic_energy_and_motion": "P 95%; bends P₉ groups"}, {"frequency_cm-1": 200, "symmetry": "A1", "allowed_in": "Raman and infrared", "gruneisen_parameter": 1.25, "slope_cm-1_per_GPa": 5.8, "kinetic_energy_and_motion": "P 90%; bends P₉ groups"}, {"frequency_cm-1": 203, "symmetry": "B2", "allowed_in": "Raman and infrared", "gruneisen_parameter": 1.24, "slope_cm-1_per_GPa": 5.9, "kinetic_energy_and_motion": "P 90%; bends P₉ groups"}, {"frequency_cm-1": 206, "symmetry": "A2", "allowed_in": "Raman", "gruneisen_parameter": 1.16, "slope_cm-1_per_GPa": 5.5, "kinetic_energy_and_motion": "P 94%; bends P₉ groups"}, {"frequency_cm-1": 210, "symmetry": "B1", "allowed_in": "Raman and infrared", "gruneisen_parameter": 1.15, "slope_cm-1_per_GPa": 5.6, "kinetic_energy_and_motion": "P 94%; bends P₉ groups"}, {"frequency_cm-1": 222, "symmetry": "A2", "allowed_in": "Raman", "gruneisen_parameter": 0.69, "slope_cm-1_per_GPa": 3.6, "kinetic_energy_and_motion": "P 98%; bends P₉ groups"}, {"frequency_cm-1": 225, "symmetry": "A1", "allowed_in": "Raman and infrared", "gruneisen_parameter": 0.83, "slope_cm-1_per_GPa": 4.3, "kinetic_energy_and_motion": "P 95%; bends P₉ groups"}, {"frequency_cm-1": 257, "symmetry": "B1", "allowed_in": "Raman and infrared", "gruneisen_parameter": 0.59, "slope_cm-1_per_GPa": 3.5, "kinetic_energy_and_motion": "P 99%; bends P₉ groups"}, {"frequency_cm-1": 259, "symmetry": "B2", "allowed_in": "Raman and infrared", "gruneisen_parameter": 0.57, "slope_cm-1_per_GPa": 3.4, "kinetic_energy_and_motion": "P 99%; bends P₉ groups"}, {"frequency_cm-1": 261, "symmetry": "A1", "allowed_in": "Raman and infrared", "gruneisen_parameter": 0.51, "slope_cm-1_per_GPa": 3.1, "kinetic_energy_and_motion": "P 99%; bends P₉ groups"}, {"frequency_cm-1": 264, "symmetry": "A2", "allowed_in": "Raman", "gruneisen_parameter": 0.56, "slope_cm-1_per_GPa": 3.4, "kinetic_energy_and_motion": "P 99%; bends P₉ groups"}, {"frequency_cm-1": 387, "symmetry": "A2", "allowed_in": "Raman", "gruneisen_parameter": 0.65, "slope_cm-1_per_GPa": 5.9, "kinetic_energy_and_motion": "P 100%; stretches P–P symmetrically"}, {"frequency_cm-1": 389, "symmetry": "B2", "allowed_in": "Raman and infrared", "gruneisen_parameter": 0.89, "slope_cm-1_per_GPa": 8.0, "kinetic_energy_and_motion": "P 100%; stretches P–P"}, {"frequency_cm-1": 396, "symmetry": "B1", "allowed_in": "Raman and infrared", "gruneisen_parameter": 0.89, "slope_cm-1_per_GPa": 8.2, "kinetic_energy_and_motion": "P 100%; stretches P–P"}, {"frequency_cm-1": 396, "symmetry": "A1", "allowed_in": "Raman and infrared", "gruneisen_parameter": 0.39, "slope_cm-1_per_GPa": 3.6, "kinetic_energy_and_motion": "P 100%; stretches P–P"}, {"frequency_cm-1": 401, "symmetry": "A2", "allowed_in": "Raman", "gruneisen_parameter": 0.57, "slope_cm-1_per_GPa": 5.3, "kinetic_energy_and_motion": "P 100%; stretches P–P"}, {"frequency_cm-1": 404, "symmetry": "B2", "allowed_in": "Raman and infrared", "gruneisen_parameter": 0.52, "slope_cm-1_per_GPa": 4.9, "kinetic_energy_and_motion": "P 100%; stretches P–P antisymmetrically"}, {"frequency_cm-1": 404, "symmetry": "B1", "allowed_in": "Raman and infrared", "gruneisen_parameter": 0.53, "slope_cm-1_per_GPa": 5.0, "kinetic_energy_and_motion": "P 100%; stretches P–P antisymmetrically"}, {"frequency_cm-1": 418, "symmetry": "A1", "allowed_in": "Raman and infrared", "gruneisen_parameter": 0.74, "slope_cm-1_per_GPa": 7.2, "kinetic_energy_and_motion": "P 100%; stretches P–P"}, {"frequency_cm-1": 439, "symmetry": "B1", "allowed_in": "Raman and infrared", "gruneisen_parameter": 0.55, "slope_cm-1_per_GPa": 5.7, "kinetic_energy_and_motion": "P 100%; stretches P–P"}, {"frequency_cm-1": 440, "symmetry": "A2", "allowed_in": "Raman", "gruneisen_parameter": 0.57, "slope_cm-1_per_GPa": 5.9, "kinetic_energy_and_motion": "P 100%; stretches P–P"}, {"frequency_cm-1": 441, "symmetry": "B2", "allowed_in": "Raman and infrared", "gruneisen_parameter": 0.56, "slope_cm-1_per_GPa": 5.7, "kinetic_energy_and_motion": "P 100%; stretches P–P"}, {"frequency_cm-1": 443, "symmetry": "A1", "allowed_in": "Raman and infrared", "gruneisen_parameter": 0.57, "slope_cm-1_per_GPa": 5.9, "kinetic_energy_and_motion": "P 100%; stretches P–P"}, {"frequency_cm-1": 465, "symmetry": "A2", "allowed_in": "Raman", "gruneisen_parameter": 0.75, "slope_cm-1_per_GPa": 8.1, "kinetic_energy_and_motion": "P 100%; stretches P–P"}, {"frequency_cm-1": 466, "symmetry": "B2", "allowed_in": "Raman and infrared", "gruneisen_parameter": 0.76, "slope_cm-1_per_GPa": 8.3, "kinetic_energy_and_motion": "P 100%; stretches P–P"}, {"frequency_cm-1": 468, "symmetry": "B1", "allowed_in": "Raman and infrared", "gruneisen_parameter": 0.76, "slope_cm-1_per_GPa": 8.3, "kinetic_energy_and_motion": "P 100%; stretches P–P"}, {"frequency_cm-1": 472, "symmetry": "A1", "allowed_in": "Raman and infrared", "gruneisen_parameter": 0.75, "slope_cm-1_per_GPa": 8.3, "kinetic_energy_and_motion": "P 100%; stretches P–P"}], "bulk_modulus_GPa": 43, "percent_change_of_axes_for_1_percent_of_volume": {"a": 0.23, "b": 0.4, "c": 0.37}}, "ground_state": {"method": "r²SCAN+rVV10", "program": "dft", "energy_above_hull_meV_per_atom": 0, "magnetic_order": "none"}, "notes_on_the_results": {"notes": ["If it's really a metal, free electrons largely hide the infrared lines.", "A separate calculation of its harmonic spectrum, by frozen waves, found no imaginary mode at its own wavevectors."]}, "run_times": {"this_property": ["r²SCAN+rVV10 relaxation in a fixed cell, 6 runs (28 atoms, 135 k-points): from 35 s (3 steps) to 2.8 min (6 steps) on 16 vCPUs, summing to 8.0 min.", "r²SCAN+rVV10 finite-difference Γ-point phonons with their ground state, 3 runs (28 atoms, 135 k-points): 33 to 95 min each on 16 vCPUs, summing to 2.8 h.", "Together these used 47 vCPU-hours."]}}